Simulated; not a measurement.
{"series": "Selective deposition: Ti(NMe₂)₄ [tetrakis(dimethylamido)titanium], with no inhibitor, on two surfaces. The first is bare Ru(0001), and the second is each member in turn", "what_changes": "the second surface", "about": "These values are gathered from the members' own records, and the series may have further members that aren't given here. A pair of members is compared in the methods that have both. The methods disagree on it if two put it in opposite orders, each by more than any stated margin, and it's otherwise too close to tell if one is within that margin. Signs are counted likewise. A percentage is null where the mean size is within the margin. Agreement between methods doesn't show that they're right.", "quantities": [{"quantity": "log₁₀ of the precursor's uptake on the first surface over that on the second, at 250 °C", "methods_and_checks": ["Plane-wave PAW DFT, on periodic slabs. Learned potentials quenched any glass and proposed the poses and paths, and r²SCAN+rVV10 refined the lowest, so it gives the structures, bond lengths and charges. The other functionals' energies are single points on those structures, with hybrids only where the slab has a gap. A lower pose or path may exist, and only a few sorts of first reaction were searched. Rates are by transition-state theory, with the precursor at 10 Pa, and some vibrations only estimated. They can't exceed the collisions, so methods that reach that limit agree whatever their barriers. The precursor's uptake is how often an empty site gains it for at least a second. Where the bound molecule stays that long, every collision is assumed to count, less any that a calculated saddle before that state turns back. Otherwise it's the collisions times the chance of its likeliest reaction that leaves its central atom there. It has a range where a product can fall back or carry that atom off, or where the whole molecule, if it ignored its neighbours, would fill most sites but leaves within a second, as the further step that uses that state up takes a second or no time. Where r²SCAN+rVV10 has a by-product leave within that second, its calculated exit is the further step, and gives no range. A method that gives a member such a range has no value for it, so the tallies leave it out, and can overstate the agreement. An H that splits off on a metal is assumed not to return. rev-vdW-DF2 and optB88-vdW are close kin, so their agreement shows little. A star marks what is bound to the surface, and ·H a molecule or ligand that has taken up a hydrogen. This method's transition states missed our check against measurements: r²SCAN+rVV10 put 18 of 19, mostly of small molecules on silicon and metals, lower against the gas than experiments do, and was off by 0.38 eV on average (76% of their mean size, or 3.7 decades in a rate at 250 °C), and rev-vdW-DF2 by 0.30 eV (59%). A second check judged r²SCAN+rVV10's mean errors by pass marks that we fixed beforehand. Its measurements are mostly of small molecules, and its desorptions mostly of weakly bound ones, near 200 K. The 55 free-energy barriers to desorption from metals were 22% off, mostly too high, which passes, but is no better than guessing one value for all (rev-vdW-DF2 was 30% off, mostly too low, and misses). Without Au and Ag r²SCAN+rVV10's error is 32%, which would miss. The 31 on bare oxides and graphite were 18% off, which passes (rev-vdW-DF2 was 29% off, and misses). The 20 prefactors of desorption were 1.5 decades off, mostly too high, which only just passes, but is no better than guessing one value for all. The 16 free-energy barriers to a first reaction on metals were 26% off, mostly too low, which misses (rev-vdW-DF2 was 26% off, mostly too low, and misses). The 14 free-energy barriers to a layer's decomposition on metals were 51% off, mostly too high, which misses, and is no better than guessing one value for all (rev-vdW-DF2 was 50% off, and misses). The worst was four times too high, in a perfect layer that left its fragments no free site, and 3 more layers gave no value. The 10 chances that a precursor reacts at a collision were 4.2 decades off, too high in 8, which misses, and is no better than guessing one value for all (rev-vdW-DF2 was 4.0 decades off, too high in 8, and misses). About half of those references are our estimates from the dose that saturates a face, whereas the calculation is for its best site. The 12 chances that H₂ or CH₄ reacts at a collision with a metal were 1.6 decades off, too high in 12, which passes (rev-vdW-DF2 was 1.0 decades off, too high in 10, and passes). The 43 full layers' densities were 27% off, which misses. On metals the outcome was right for 42 of 43 molecules that react on heating, and 18 of 27 that leave whole, which misses. Another 5 of its slowest cases hadn't ended. No rate was checked for a precursor of Mo, Ru or Hf, on a native oxide, or for any precursor on a layer. Such calculations failed our test of whether they predict a measured selectivity. A kinetic rule, which we fixed beforehand, turned their energies into a call of growth on one surface, on the other, or with no selectivity. It was right for 22 of 50 published cases (44%), where always saying “no selectivity” is right for 25. Of the 25 selective cases it got 6 and had 3 backwards, and it called 9 of the other 25 selective. Where all the functionals agreed it was right for 19 of 38. On 24 further cases it got 11, as does that same guess. This tests the slabs, the energies and that rule together, and says nothing of any one energy's accuracy. The simpler comparisons of rates that are given here weren't tested themselves, and neither they nor the methods' agreement should be read as a forecast of whether or where a film grows. Each surface is one small, ideal patch, which is taken to stay as it is. A rate is that of the most reactive site that was found, however scarce, so a face with few such sites can seem as reactive as one with many. Steps, grain boundaries, dirt, later reactions, the precursor's decomposition in the gas and the growth of nuclei are left out, so a ratio of first steps' rates isn't a film's selectivity."], "members": [{"member": "amorphous Al₂O₃ with 7.2 OH per nm²", "note": "By r²SCAN+rVV10, on Ru(0001) the precursor binds by 3.7 eV and stays, and is assumed to be taken up at every collision, which is an upper limit, as any barrier on its way in is left out. On Al₂O₃ the precursor is taken up by reacting (O–H* + Ti(NMe₂)₄ → O–Ti(NMe₂)₃* + HNMe₂), at about 10^4 s⁻¹. Its calculated uptake is within tenfold on the two by r²SCAN+rVV10 and optB88-vdW, but left undecided between the two by rev-vdW-DF2. It's over 1 s⁻¹ on both by all 3 methods. Its binding on Ru(0001) has these doubts. The bound molecule comes within 3.0 Å of its periodic image, so its energy includes that contact.", "r²SCAN+rVV10": 0.1, "optB88-vdW": 0.0}, {"member": "amorphous SiO₂ with 4.1 OH per nm²", "note": "By r²SCAN+rVV10, on Ru(0001) the precursor binds by 3.7 eV and stays, and is assumed to be taken up at every collision, which is an upper limit, as any barrier on its way in is left out. On SiO₂ the precursor is taken up by reacting (O–H* + Ti(NMe₂)₄ → O–Ti(NMe₂)₃* + HNMe₂), at about 10^4 s⁻¹. On SiO₂ part of that reaction's way has no calculated top, so the rate may be too high. Its calculated uptake is within tenfold on the two by all 3 methods. It's over 1 s⁻¹ on both by all 3 methods. Its binding on Ru(0001) has these doubts. The bound molecule comes within 3.0 Å of its periodic image, so its energy includes that contact. Its reaction on SiO₂ has these doubts. Its top has no imaginary vibration among the atoms that were moved, so it's very flat, or needs more of the face to move. One of its bonds parts where no saddle was located, so its saddle is that of another stage. Its saddle is very loose, or another motion's.", "r²SCAN+rVV10": 0.0, "rev-vdW-DF2": 0.4, "optB88-vdW": 0.0}, {"member": "amorphous Si₃N₄ with 4.3 NH₂ and 4.3 NH per nm²", "note": "By r²SCAN+rVV10, on Ru(0001) the precursor binds by 3.7 eV and stays, and is assumed to be taken up at every collision, which is an upper limit, as any barrier on its way in is left out. On Si₃N₄ the precursor is taken up by reacting (N–H* + Ti(NMe₂)₄ → N–Ti(NMe₂)₃* + HNMe₂), at about 10^0 s⁻¹. Its calculated uptake is at least tenfold faster on Ru(0001) by all 3 methods. It's over 1 s⁻¹ on both by optB88-vdW. Its binding on Ru(0001) has these doubts. The bound molecule comes within 3.0 Å of its periodic image, so its energy includes that contact.", "r²SCAN+rVV10": 4.2, "rev-vdW-DF2": 5.5, "optB88-vdW": 2.4}, {"member": "amorphous TiO₂ with 4.1 OH per nm²", "note": "By r²SCAN+rVV10, on Ru(0001) the precursor binds by 3.7 eV and stays, and is assumed to be taken up at every collision, which is an upper limit, as any barrier on its way in is left out. On TiO₂ the precursor is taken up by reacting (O–H* + Ti(NMe₂)₄ → O–Ti(NMe₂)₃* + HNMe₂), at about 10^4 s⁻¹. On TiO₂ DFT didn't search for a barrier on the way to that path's start, so the rate may be too high. Its calculated uptake is within tenfold on the two by all 3 methods. It's over 1 s⁻¹ on both by all 3 methods. Its binding on Ru(0001) has these doubts. The bound molecule comes within 3.0 Å of its periodic image, so its energy includes that contact.", "r²SCAN+rVV10": 0.0, "rev-vdW-DF2": 0.0, "optB88-vdW": 0.0}, {"member": "methylated amorphous SiO₂ (a model of SiOCH), with 2.8 Si–CH₃ and 1.4 OH per nm²", "note": "By r²SCAN+rVV10, on Ru(0001) the precursor binds by 3.7 eV and stays, and is assumed to be taken up at every collision, which is an upper limit, as any barrier on its way in is left out. On SiOCH the precursor is taken up by reacting (O–H* + Ti(NMe₂)₄ → O–Ti(NMe₂)₃* + HNMe₂), at about 10^4 s⁻¹. On SiOCH DFT didn't search for a barrier on the way to that path's start, so the rate may be too high. Its calculated uptake is within tenfold on the two by all 3 methods. It's over 1 s⁻¹ on both by all 3 methods. Its binding on Ru(0001) has these doubts. The bound molecule comes within 3.0 Å of its periodic image, so its energy includes that contact.", "r²SCAN+rVV10": 0.0, "rev-vdW-DF2": 0.0, "optB88-vdW": 0.0}]}, {"quantity": "the precursor's binding energy on the first clean surface less that on the second, in eV, which is negative where the first binds it more strongly", "methods_and_checks": ["Plane-wave PAW DFT, on periodic slabs. Learned potentials quenched any glass and proposed the poses and paths, and r²SCAN+rVV10 refined the lowest, so it gives the structures, bond lengths and charges. The other functionals' energies are single points on those structures, with hybrids only where the slab has a gap. A lower pose or path may exist, and only a few sorts of first reaction were searched. This method's transition states missed our check against measurements: r²SCAN+rVV10 put 18 of 19, mostly of small molecules on silicon and metals, lower against the gas than experiments do, and was off by 0.38 eV on average (76% of their mean size, or 3.7 decades in a rate at 250 °C), and rev-vdW-DF2 by 0.30 eV (59%). A second check judged r²SCAN+rVV10's mean errors by pass marks that we fixed beforehand. Its measurements are mostly of small molecules, and its desorptions mostly of weakly bound ones, near 200 K. The 55 free-energy barriers to desorption from metals were 22% off, mostly too high, which passes, but is no better than guessing one value for all (rev-vdW-DF2 was 30% off, mostly too low, and misses). Without Au and Ag r²SCAN+rVV10's error is 32%, which would miss. The 31 on bare oxides and graphite were 18% off, which passes (rev-vdW-DF2 was 29% off, and misses). The 20 prefactors of desorption were 1.5 decades off, mostly too high, which only just passes, but is no better than guessing one value for all. The 16 free-energy barriers to a first reaction on metals were 26% off, mostly too low, which misses (rev-vdW-DF2 was 26% off, mostly too low, and misses). The 14 free-energy barriers to a layer's decomposition on metals were 51% off, mostly too high, which misses, and is no better than guessing one value for all (rev-vdW-DF2 was 50% off, and misses). The worst was four times too high, in a perfect layer that left its fragments no free site, and 3 more layers gave no value. The 10 chances that a precursor reacts at a collision were 4.2 decades off, too high in 8, which misses, and is no better than guessing one value for all (rev-vdW-DF2 was 4.0 decades off, too high in 8, and misses). About half of those references are our estimates from the dose that saturates a face, whereas the calculation is for its best site. The 12 chances that H₂ or CH₄ reacts at a collision with a metal were 1.6 decades off, too high in 12, which passes (rev-vdW-DF2 was 1.0 decades off, too high in 10, and passes). The 43 full layers' densities were 27% off, which misses. On metals the outcome was right for 42 of 43 molecules that react on heating, and 18 of 27 that leave whole, which misses. Another 5 of its slowest cases hadn't ended. No rate was checked for a precursor of Mo, Ru or Hf, on a native oxide, or for any precursor on a layer. These are calculated steps on ideal slabs, and no forecast of whether or where a film grows, even where the methods agree. A rule that we built on such steps called 22 of 50 published cases of selective deposition rightly (44%), where always saying “no selectivity” gets 25."], "members": [{"member": "amorphous Al₂O₃ with 7.2 OH per nm²", "note": "Its binding on Ru(0001) has these doubts. The bound molecule comes within 3.0 Å of its periodic image, so its energy includes that contact.", "r²SCAN+rVV10": -2.12, "rev-vdW-DF2": -1.67, "optB88-vdW": -1.25}, {"member": "amorphous SiO₂ with 4.1 OH per nm²", "note": "Its binding on Ru(0001) has these doubts. The bound molecule comes within 3.0 Å of its periodic image, so its energy includes that contact.", "r²SCAN+rVV10": -2.45, "rev-vdW-DF2": -1.86, "optB88-vdW": -1.51}, {"member": "amorphous Si₃N₄ with 4.3 NH₂ and 4.3 NH per nm²", "note": "Its binding on Ru(0001) has these doubts. The bound molecule comes within 3.0 Å of its periodic image, so its energy includes that contact.", "r²SCAN+rVV10": -2.82, "rev-vdW-DF2": -2.2, "optB88-vdW": -1.85}, {"member": "amorphous TiO₂ with 4.1 OH per nm²", "note": "Its binding on Ru(0001) has these doubts. The bound molecule comes within 3.0 Å of its periodic image, so its energy includes that contact.", "r²SCAN+rVV10": -1.77, "rev-vdW-DF2": -1.53, "optB88-vdW": -1.12}, {"member": "methylated amorphous SiO₂ (a model of SiOCH), with 2.8 Si–CH₃ and 1.4 OH per nm²", "note": "Its binding on Ru(0001) has these doubts. The bound molecule comes within 3.0 Å of its periodic image, so its energy includes that contact.", "r²SCAN+rVV10": -2.77, "rev-vdW-DF2": -2.14, "optB88-vdW": -1.82}]}]}